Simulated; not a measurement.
{"material": "P-6m2 WC(11-20) on Pbcn Mo₂C(010)", "family": "joints between two conductors", "design": {"substrate": "Mo2C", "film": "WC", "fit": 1}, "method": "One abrupt interface between two stoichiometric slabs in vacuum, at 0 K, with the film strained to the substrate. Indices are on the axes of each space group's standard setting. Each crystal was relaxed beforehand in r²SCAN+rVV10 in VASP. The learned potential PET-MAD ranked its faces and endings, and with D3 chose the arrangement, and but for magnetic metals and some other magnets set the film's thinning and inner displacements and each slab's far face, which DFT holds as they are. r²SCAN+rVV10 in our DFT code (PAW, 480 eV, dipole correction) relaxed up to 6 Å on each side of the interface, and the same atoms of each slab alone, for up to three pairs of endings. The values are those of the pair with the highest work of separation less the cost of its two cuts, which is the potential's less what the bare slabs gain in DFT.", "check_against_measurements": {"summary": "The works were compared with published values for 30 pairs. The 6 pairs of solid elements, whose values rest on estimated surface energies, were 0.27 J/m² off (root mean square), but the 24 of a metal on a carbide, nitride or boride, mostly measured as liquid drops and then raised by 28% (the median by which the solid metals' calculated surface energies exceed their liquids' measured surface tensions), were 1.3 J/m² too high on average, and their differences hardly beat predicting none (1.15 against 1.26 J/m²). The work functions of 41 faces, nearly all of elements, were 0.31 eV off, and 0.11 eV too low on average. Works between other compounds, and the distance, are unchecked. About a fifth of the library was added after this comparison: most of its magnets, ordered alloys and semimetals, every crystal of over 24 atoms, and those with Pr, Nd or a noble gas.", "properties": {"work of separation": {"bar": "missed, with an error in a change of 1.18 J/m², against a bar of 0.45 and 1.44 for predicting no change", "least_change_taken_as_resolved": "1.45 J/m²"}, "contact potential": {"bar": "missed, with an error in a change of 0.41 eV, against a bar of 0.30 and 0.82 for predicting no change", "least_change_taken_as_resolved": "0.45 eV"}}}, "warnings": ["Nothing tests how far the two crystals would react in time, or whether this interface could be grown. Other faces, endings or oxygen contents can give very different values."], "substrate": {"formula": "Mo2C", "space_group": "Pbcn", "lattice_lengths_A": [4.721, 6.046, 5.207], "face": "(010)", "cells_in_the_ending": 1, "outer_planes_before_relaxing": "Mo₂C, Mo₂C at 1.5 Å", "on_the_relaxed_bare_face": "each element's outermost atom lies at a depth of 0.0 Å for C and 0.2 Å for Mo", "bare_work_function_eV": 4.42}, "film": {"formula": "WC", "space_group": "P-6m2", "lattice_lengths_A": [2.905, 2.905, 2.833], "face": "(11-20)", "cells_in_the_ending": 1, "outer_planes_before_relaxing": "WC, WC at 1.5 Å, WC at 2.9 Å", "on_the_relaxed_bare_face": "each element's outermost atom lies at a depth of 0.0 Å for W and 0.1 Å for C", "note": "The lattice lengths are the unstrained crystal's, and the bare levels the strained film's.", "bare_work_function_eV": 4.86}, "fit": "5 cells of WC(11-20) on 3 of Mo₂C(010), with [1-100] along [001], in 73.7 Å² and 152 atoms; the film is strained by +3.5% and +0.0% in the plane and −0.9% along its normal", "values": {"work_of_separation_J_per_m2": 5.51, "shortest_distance_across_A": 2.02, "contact_potential_eV": 0.44}, "standard_errors": {"work_of_separation_J_per_m2": 0.14, "contact_potential_eV": 0.11, "shortest_distance_across_A": 0.02}, "definitions": {"work_of_separation_J_per_m2": "The energy to part the interface into two relaxed slabs, with the film still strained.", "shortest_distance_across_A": "The shortest distance between an atom of the substrate and one of the film.", "contact_potential_eV": "The film's work function less the substrate's, on the bare faces that join.", "standard_errors": "Rough allowances for tied endings, a field in a slab, charge in r²SCAN's bands or a semimetal's gap on the k-mesh. They aren't statistical, and leave out the method's own error."}, "search": ["the learned potential PET-MAD, with D3's dispersion, relaxed 32 placings of 2 pairs of endings, and has a work of separation of 5.61 J/m² for this one", "Mo₂C ends, before relaxing and in one cell of its face, in Mo₂C, Mo₂C at 1.5 Å", "WC ends, before relaxing and in one cell of its face, in WC, WC at 1.5 Å, WC at 2.9 Å"], "other_endings": ["in the same DFT with Mo₂C ending in another arrangement of the same planes, which ranks 0.26 J/m² behind: contact potential +0.66 eV and work of separation 5.23 J/m², with a bare work function of 4.20 eV for Mo₂C and W–C nearest across (its joined cell's furthest atom, of Mo, moved 0.59 Å; less sure, for the start of a reaction or of mixing)", "another pair of endings ties with the first, in this ranking or in the potential's alone, so its values could have come first"], "bonding": "shortest distance across 2.02 Å (W–C, the film's atom first); contacts within 1.17 times their covalent radii and 0.7 Å of both atoms' shortest: W–C 6.8 per nm² at 2.02–2.40 Å, C–Mo 10.8 per nm² at 2.08–2.39 Å, W–Mo 5.4 per nm² at 2.51–2.89 Å", "structure": {"cell_A": [[0.0, 5.207, 0.0], [-14.163, 0.0, 0.0], [0.0, 0.0, 35.84]], "symbols": "Mo Mo C C Mo Mo Mo Mo C C Mo Mo Mo Mo C C Mo Mo Mo Mo C C Mo Mo Mo Mo C C Mo Mo Mo Mo C C Mo Mo Mo Mo C C Mo Mo Mo Mo C C Mo Mo Mo Mo C C Mo Mo Mo Mo C C Mo Mo Mo Mo C C Mo Mo Mo Mo C C Mo Mo W C W C W C W C W C W C W C W C W C W C W C W C W C W C W C W C W C W C W C W C W C W C W C W C W C W C W C W C W C W C W C W C W C W C W C W C W C W C W C W C", "substrate_atoms": 72, "positions_from_the_learned_potential_A": [[-8.05, 4.79, 7.04], [-6.1, 3.02, 7.04], [-7.08, 1.3, 6.81], [-9.44, 3.91, 8.34], [-8.23, 2.19, 8.41], [-5.93, 0.41, 8.41], [-5.92, 3.01, 9.86], [-8.25, 4.8, 9.87], [-9.44, 1.3, 9.89], [-7.08, 3.9, 11.4], [-5.88, 0.41, 11.41], [-8.29, 2.19, 11.41], [-8.3, 4.82, 12.84], [-5.87, 3.03, 12.9], [-7.04, 1.3, 12.85], [-9.48, 3.92, 14.33], [-8.26, 2.21, 14.3], [-5.89, 0.45, 14.42], [-5.84, 3.1, 15.92], [-8.18, 4.84, 15.69], [-9.47, 1.27, 15.82], [-7.18, 4.12, 17.29], [-6.01, 0.58, 17.54], [-8.17, 2.27, 17.06], [-3.33, 4.79, 7.04], [-1.38, 3.02, 7.04], [-2.36, 1.3, 6.81], [-4.72, 3.91, 8.34], [-3.51, 2.19, 8.41], [-1.21, 0.41, 8.41], [-1.2, 3.01, 9.86], [-3.53, 4.8, 9.87], [-4.72, 1.3, 9.89], [-2.36, 3.9, 11.4], [-1.15, 0.41, 11.41], [-3.57, 2.19, 11.41], [-3.54, 4.81, 12.89], [-1.16, 3.04, 12.93], [-2.31, 1.3, 12.9], [-4.71, 3.94, 14.39], [-3.54, 2.2, 14.34], [-1.17, 0.44, 14.51], [-1.15, 3.12, 16.0], [-3.51, 4.77, 15.94], [-4.76, 1.29, 15.93], [-2.51, 4.09, 17.59], [-1.2, 0.63, 17.6], [-3.3, 2.11, 17.12], [-12.77, 4.79, 7.04], [-10.82, 3.02, 7.04], [-11.8, 1.3, 6.81], [-14.16, 3.91, 8.34], [-12.95, 2.19, 8.41], [-10.65, 0.41, 8.41], [-10.64, 3.01, 9.86], [-12.97, 4.8, 9.87], [-0.0, 1.3, 9.89], [-11.8, 3.9, 11.4], [-10.6, 0.41, 11.41], [-13.01, 2.19, 11.41], [-13.02, 4.79, 12.91], [-10.63, 3.0, 12.87], [-11.83, 1.29, 12.89], [-14.14, 3.92, 14.47], [-13.0, 2.17, 14.45], [-10.68, 0.4, 14.43], [-10.56, 3.08, 15.92], [-12.85, 4.69, 16.01], [-0.01, 1.27, 15.99], [-11.55, 3.88, 17.55], [-10.5, 0.57, 17.49], [-12.72, 1.92, 17.29], [-4.16, 0.7, 29.03], [-5.57, 4.44, 29.02], [-4.16, 3.43, 27.77], [-5.57, 1.72, 27.74], [-4.16, 0.84, 26.28], [-5.57, 4.3, 26.28], [-4.16, 3.43, 24.85], [-5.57, 1.7, 24.85], [-4.16, 0.82, 23.39], [-5.58, 4.3, 23.41], [-4.15, 3.42, 21.97], [-5.58, 1.7, 21.97], [-4.15, 0.82, 20.48], [-5.56, 4.32, 20.56], [-4.12, 3.43, 19.14], [-5.54, 1.75, 19.22], [-6.99, 0.7, 29.03], [-8.4, 4.44, 29.02], [-6.99, 3.43, 27.77], [-8.41, 1.72, 27.74], [-6.99, 0.84, 26.28], [-8.41, 4.3, 26.28], [-6.99, 3.43, 24.85], [-8.41, 1.7, 24.85], [-6.99, 0.82, 23.39], [-8.41, 4.3, 23.39], [-7.0, 3.42, 21.97], [-8.41, 1.68, 21.93], [-6.99, 0.81, 20.48], [-8.43, 4.25, 20.44], [-6.9, 3.35, 19.15], [-8.41, 1.7, 19.07], [-9.82, 0.7, 29.03], [-11.24, 4.44, 29.02], [-9.82, 3.43, 27.77], [-11.24, 1.72, 27.74], [-9.82, 0.84, 26.28], [-11.24, 4.3, 26.28], [-9.82, 3.43, 24.85], [-11.24, 1.7, 24.85], [-9.82, 0.82, 23.39], [-11.23, 4.3, 23.41], [-9.82, 3.42, 21.94], [-11.23, 1.7, 21.96], [-9.82, 0.8, 20.45], [-11.23, 4.32, 20.55], [-9.9, 3.32, 19.02], [-11.28, 1.73, 19.14], [-12.65, 0.7, 29.03], [-14.07, 4.44, 29.02], [-12.65, 3.43, 27.77], [-14.07, 1.72, 27.74], [-12.65, 0.84, 26.28], [-14.07, 4.3, 26.28], [-12.65, 3.43, 24.85], [-14.07, 1.7, 24.85], [-12.65, 0.82, 23.4], [-14.07, 4.31, 23.42], [-12.65, 3.44, 22.0], [-14.08, 1.71, 21.97], [-12.67, 0.85, 20.52], [-14.1, 4.33, 20.57], [-12.69, 3.48, 19.25], [-14.06, 1.73, 19.09], [-1.32, 0.7, 29.03], [-2.74, 4.44, 29.02], [-1.32, 3.43, 27.77], [-2.74, 1.72, 27.74], [-1.32, 0.84, 26.28], [-2.74, 4.3, 26.28], [-1.32, 3.43, 24.85], [-2.74, 1.7, 24.85], [-1.32, 0.82, 23.4], [-2.74, 4.3, 23.41], [-1.33, 3.43, 21.98], [-2.73, 1.69, 21.96], [-1.31, 0.82, 20.5], [-2.73, 4.29, 20.52], [-1.31, 3.35, 19.1], [-2.69, 1.68, 19.12]], "relaxed_positions_A": [[-8.05, 4.79, 7.04], [-6.1, 3.02, 7.04], [-7.08, 1.3, 6.81], [-9.44, 3.91, 8.34], [-8.23, 2.19, 8.41], [-5.93, 0.41, 8.41], [-5.92, 3.01, 9.86], [-8.25, 4.8, 9.87], [-9.44, 1.3, 9.89], [-7.08, 3.9, 11.4], [-5.88, 0.41, 11.41], [-8.29, 2.19, 11.41], [-8.29, 4.81, 12.85], [-5.88, 3.03, 12.91], [-7.05, 1.29, 12.87], [-9.47, 3.92, 14.36], [-8.26, 2.2, 14.33], [-5.92, 0.43, 14.45], [-5.82, 3.04, 15.96], [-8.2, 4.83, 15.75], [-9.48, 1.24, 15.89], [-7.2, 4.08, 17.34], [-5.86, 0.41, 17.63], [-8.18, 2.25, 17.13], [-3.33, 4.79, 7.04], [-1.38, 3.02, 7.04], [-2.36, 1.3, 6.81], [-4.72, 3.91, 8.34], [-3.51, 2.19, 8.41], [-1.21, 0.41, 8.41], [-1.2, 3.01, 9.86], [-3.53, 4.8, 9.87], [-4.72, 1.3, 9.89], [-2.36, 3.9, 11.4], [-1.15, 0.41, 11.41], [-3.57, 2.19, 11.41], [-3.54, 4.79, 12.9], [-1.17, 3.05, 12.92], [-2.32, 1.29, 12.89], [-4.72, 3.91, 14.41], [-3.51, 2.18, 14.37], [-1.17, 0.43, 14.46], [-1.21, 3.06, 15.94], [-3.53, 4.77, 15.93], [-4.77, 1.26, 15.97], [-2.44, 4.09, 17.56], [-1.22, 0.64, 17.66], [-3.3, 2.09, 17.16], [-12.77, 4.79, 7.04], [-10.82, 3.02, 7.04], [-11.8, 1.3, 6.81], [-14.16, 3.91, 8.34], [-12.95, 2.19, 8.41], [-10.65, 0.41, 8.41], [-10.64, 3.01, 9.86], [-12.97, 4.8, 9.87], [-0.0, 1.3, 9.89], [-11.8, 3.9, 11.4], [-10.6, 0.41, 11.41], [-13.01, 2.19, 11.41], [-13.0, 4.78, 12.92], [-10.62, 3.0, 12.87], [-11.82, 1.3, 12.89], [-14.16, 3.9, 14.45], [-12.97, 2.16, 14.49], [-10.69, 0.4, 14.45], [-10.53, 3.07, 15.95], [-12.88, 4.68, 15.94], [-0.03, 1.25, 16.0], [-11.61, 3.88, 17.53], [-10.61, 0.54, 17.55], [-12.74, 1.94, 17.32], [-4.16, 0.71, 29.05], [-5.57, 4.45, 29.05], [-4.16, 3.44, 27.8], [-5.58, 1.73, 27.76], [-4.16, 0.85, 26.3], [-5.58, 4.31, 26.31], [-4.16, 3.44, 24.88], [-5.58, 1.71, 24.87], [-4.16, 0.84, 23.42], [-5.58, 4.32, 23.44], [-4.16, 3.44, 22.0], [-5.58, 1.71, 21.98], [-4.16, 0.85, 20.51], [-5.55, 4.34, 20.61], [-4.13, 3.49, 19.15], [-5.53, 1.79, 19.19], [-6.99, 0.71, 29.05], [-8.41, 4.45, 29.05], [-6.99, 3.44, 27.8], [-8.41, 1.73, 27.76], [-6.99, 0.85, 26.3], [-8.41, 4.31, 26.31], [-6.99, 3.44, 24.88], [-8.41, 1.71, 24.87], [-6.99, 0.84, 23.42], [-8.41, 4.32, 23.43], [-7.0, 3.44, 22.01], [-8.41, 1.7, 21.96], [-6.99, 0.84, 20.51], [-8.42, 4.28, 20.48], [-6.91, 3.4, 19.22], [-8.42, 1.78, 19.14], [-9.82, 0.71, 29.05], [-11.24, 4.45, 29.05], [-9.82, 3.44, 27.8], [-11.24, 1.73, 27.76], [-9.82, 0.85, 26.3], [-11.24, 4.31, 26.31], [-9.82, 3.44, 24.88], [-11.24, 1.71, 24.87], [-9.82, 0.84, 23.42], [-11.23, 4.33, 23.44], [-9.82, 3.44, 21.98], [-11.23, 1.72, 21.99], [-9.83, 0.83, 20.51], [-11.24, 4.34, 20.59], [-9.91, 3.35, 19.06], [-11.27, 1.78, 19.19], [-12.66, 0.71, 29.05], [-14.07, 4.45, 29.05], [-12.66, 3.44, 27.8], [-14.07, 1.73, 27.76], [-12.66, 0.85, 26.3], [-14.07, 4.31, 26.31], [-12.66, 3.44, 24.88], [-14.08, 1.71, 24.87], [-12.66, 0.84, 23.43], [-14.08, 4.33, 23.45], [-12.66, 3.45, 22.03], [-14.07, 1.72, 21.99], [-12.66, 0.89, 20.55], [-14.1, 4.37, 20.59], [-12.7, 3.52, 19.27], [-14.06, 1.76, 19.09], [-1.33, 0.71, 29.05], [-2.74, 4.45, 29.05], [-1.33, 3.44, 27.8], [-2.74, 1.73, 27.76], [-1.33, 0.85, 26.3], [-2.74, 4.31, 26.31], [-1.33, 3.44, 24.88], [-2.74, 1.71, 24.87], [-1.33, 0.84, 23.43], [-2.74, 4.32, 23.44], [-1.33, 3.44, 22.01], [-2.74, 1.71, 21.98], [-1.31, 0.83, 20.54], [-2.74, 4.3, 20.55], [-1.31, 3.38, 19.14], [-2.67, 1.7, 19.15]], "largest_force_eV_per_A": 0.067}, "run_times": ["structure search with the learned potential PET-MAD and D3 (152 atoms): 223 s on 16 vCPUs (Intel Xeon).", "r²SCAN+rVV10 relaxation of a slab in our DFT code, 5 runs (72 to 152 atoms): 122 to 1,038 s each on 16 vCPUs (AMD EPYC, Intel Xeon).", "r²SCAN+rVV10 single point of a slab in our DFT code, 5 runs (72 to 152 atoms): 58 to 298 s each on 16 vCPUs (AMD EPYC, Intel Xeon)."]}